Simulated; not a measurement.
{"formula": "Sr2GaTcO6", "space_group": "Fm-3m", "property": "Bader charges", "method": {"name": "r²SCAN, with Bader's analysis of the density", "program": "our DFT code", "known_error": "In our tests on over 100 crystals, our DFT code's and VASP's mean charges of an element differed by 0.01 e in the median, and by about 0.3 e at most, in perchlorates, where our DFT code's match a calculation with all the electrons."}, "notes": ["A Bader charge is not an oxidation state: in a salt it's usually smaller, and in an alloy it also counts how the atoms share the space.", "Our own script averages the atoms' charges, and gives any maximum of the density on a bond between two like atoms of a non-metal or metalloid to those atoms.", "Electrons between the atoms, as in an electride, count as an atom's unless the density has a maximum there.", "The remaining notes are on the crystal's structure and ground state.", "Without a U, r²SCAN can turn an insulating oxide or halide with moments into a metal.", "r²SCAN can give a metal moments that are too large, or that the real one lacks, and can choose the wrong order."], "caution": "The crystal's structure or ground state is in some doubt; see the notes after the results.", "structure": {"cell": {"a": 7.816}, "sites": [["Sr", "8c", 0.25, 0.25, 0.25], ["Ga", "4a", 0, 0, 0], ["Tc", "4b", 0.5, 0.5, 0.5], ["O", "24e", 0.2506, 0, 0]], "relaxed_in": "r²SCAN", "starting_structure": "a calculated one from the Alexandria database"}, "values": {"mean_charges_e": {"Sr": 1.64, "Ga": 2.06, "Tc": 2.32, "O": -1.27}, "mean_basin_volumes_Å3": {"Sr": 15.5, "Ga": 6.5, "Tc": 9.3, "O": 12.1}}, "ground_state": {"method": "r²SCAN", "program": "our DFT code", "energy_above_hull_meV_per_atom": 10, "magnetic_order": "ferromagnetic"}, "notes_on_the_results": {"notes": ["The remaining notes are on the crystal's structure and ground state.", "The Tc ions lie on a symmetry axis and, by a rough count from the net moment, may have their d level partly filled. Uniform strains that split it led to no clearly lower state, but no run started from a Jahn–Teller distortion that alternates from ion to ion. So r²SCAN could have missed a gap that needs such a distortion, or an order of the orbitals or charges."]}, "run_times": {"this_property": ["Our DFT code, r²SCAN single point with Bader charges (10 atoms, 9×9×9 k-mesh, spin-polarised): 25 s on 4 vCPUs (Intel Xeon)."]}}